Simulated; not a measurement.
{"formula": "Pb3(B3O7)(NO3)", "space_group": "Pnma", "property": "the band gap in LAK, TASK, mTASK or HLE17, semilocal stand-ins for a hybrid", "method": {"name": "a meta-GGA made for gaps, starting from the crystal as relaxed in r²SCAN", "program": "VASP 6.6.1", "settings": {"functional": "mTASK"}, "run_in": "mTASK", "in_general": "Each meta-GGA is self-consistent on the ground state's structure and magnetic order, without spin–orbit coupling. Against measured gaps, our mean signed errors for s–p semiconductors and for insulators over 4.5 eV were: TASK +0.1 and −0.5 eV, mTASK +0.4 and +0.5, LAK −0.2 and −2.4, HLE17 −0.3 and −1.7, and r²SCAN −0.6 and −2.5. All were low for oxides with empty d shells, and TASK averaged −0.7 in oxides and fluorides. VASP gives the levels, and our own scripts find the band edges. Any check in GPAW calls Libxc through a wrapper of our own for LAK and HLE17, and makes some of its PAW files afresh.", "caveats": ["With Tl, Pb or Bi, mTASK's gaps lay 1.0 eV over the measured ones on average in our six tests, partly for want of spin–orbit coupling."]}, "notes": ["With Tl, Pb or Bi, mTASK's gaps lay 1.0 eV over the measured ones on average in our six tests, partly for want of spin–orbit coupling."], "values": {"band_gap_in_mTASK_in_eV": 4.5, "excess_of_the_least_direct_gap_over_the_band_gap_in_mTASK_in_eV": 0}, "structure": {"cell": {"a": 10.392, "b": 7.987, "c": 11.162}, "sites": [["Pb", "4c", 0.2248, 0.25, 0.0387], ["Pb", "8d", 0.0802, 0.5206, 0.768], ["B", "4c", 0.1581, 0.25, 0.3046], ["B", "8d", 0.1243, 0.0982, 0.4969], ["N", "4c", 0.3863, 0.25, 0.5866], ["O", "4c", 0.0512, 0.25, 0.218], ["O", "4c", 0.1055, 0.25, 0.5559], ["O", "4c", 0.2801, 0.25, 0.2377], ["O", "4c", 0.3712, 0.25, 0.6977], ["O", "8d", 0.1038, 0.6137, 0.0308], ["O", "8d", 0.1216, 0.5448, 0.5628], ["O", "8d", 0.1519, 0.0958, 0.3772]], "relaxed_in": "r²SCAN", "starting_structure": "a measured one from the Crystallography Open Database"}, "notes_on_the_results": {"notes": ["Band gap in mTASK, by VASP, on the structure that r²SCAN gave: 4.50 eV, direct, at Γ.", "Band gap in r²SCAN itself, by our DFT code in the ground state: 3.52 eV, indirect, from Γ to the zone-boundary point k = (0.5, 0, 0.5). Here k is in the reciprocal axes of the conventional cell."]}, "run_times": {"this_calculation": ["VASP, mTASK ground state and band-edge search (68 atoms, 12 k-points): 1.8 h on 16 vCPUs (Intel Xeon)."]}}